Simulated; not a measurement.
{"formula": "Cs2SiOS2", "space_group": "P-1", "property": "refractive index and optical absorption", "method": {"name": "r²SCAN+rVV10 by independent particles, moved to HSE06's gap, without excitons, local fields, phonons or spin–orbit coupling", "program": "dft", "known_error": "In our tests on 54 crystals with direct gaps over 1.2 eV, it missed the refractive index measured below the gap by 3% on average, while Abbe numbers were about a quarter too high, and absorption near the edge was often only half the measured."}, "notes": ["The remaining notes are on the crystal's structure and ground state.", "The gap in r²SCAN+rVV10 is typically 20 to 30% too narrow, by our tests."], "caution": "The crystal's structure or ground state is in some doubt; see the notes after the results.", "values": {"refractive_index_at_long_wavelengths": 1.8, "electronic_permittivity": 3.25, "refractive_index_at_589_nm": 1.84, "refractive_index_at_589_nm_by_polarisation": {"at 30° from a": 1.78, "at 17° from c": 1.82, "at 31° from b": 1.93}, "birefringence_at_long_wavelengths": 0.136, "birefringence_at_589_nm": 0.153, "abbe_number": 29, "onset_of_direct_absorption_at_1_per_μm_eV": 4.81, "onset_above_band_gap_eV": 0.33, "onset_of_direct_absorption_at_10_per_μm_eV": 5.13, "direct_absorption_at_589_nm_per_μm": 0, "efficiency_of_an_ideal_solar_cell_0.5_μm_thick_by_direct_absorption_percent": 0.0}, "structure": {"cell": {"a": 7.195, "b": 7.504, "c": 9.127, "alpha": 78.89, "beta": 50.29, "gamma": 71.17}, "sites": [["Cs", "2i", 0.1393, 0.1158, 0.1969], ["Cs", "2i", 0.2093, 0.2845, 0.6777], ["Si", "2i", 0.4817, 0.4614, 0.1449], ["O", "2i", 0.3099, 0.4621, 1.0761], ["S", "2i", 0.2979, 0.6627, 0.3547], ["S", "2i", 0.3654, 0.8112, 0.8142]], "relaxed_in": "r²SCAN+rVV10", "starting_structure": "a calculated one from the Open Quantum Materials Database"}, "ground_state": {"method": "r²SCAN+rVV10", "program": "dft", "energy_above_hull_meV_per_atom": 33, "magnetic_order": "none"}, "notes_on_the_results": {"notes": ["Every transition is moved up by 0.68 eV, which makes the least direct gap 4.53 eV, as in HSE06. The band gap in HSE06 is 4.48 eV, and without phonons nothing is absorbed between the two.", "The transition across r²SCAN+rVV10's least direct gap, at Γ, is forbidden or nearly so: its Kane energy 2|p|²/m is under 0.01 eV. The first transition at that point whose mean Kane energy is 1 eV or more lies 0.83 eV higher.", "Some polarisation reaches 1 per μm at 4.60 eV, and at 5.03 eV all of them do, a spread of 0.43 eV. The first polarisation lies at 35° from b and the last at 14° from a, 85° apart.", "Up to 12 eV, the mean ε₂, smoothed by 0.1 eV, has peaks of 3.6 at 6.9 eV and 3.8 at 8.4 eV.", "The onsets share the error of HSE06's gap. In our tests on crystals other than halides to which it gave 4 to 6 eV, HSE06 missed 14 measured band gaps by 0.4 eV on average, nearly always too narrow, and 28 edges of absorption by as much, either way.", "The remaining notes are on the crystal's structure and ground state.", "The crystal's relaxation moved far from the starting structure."]}, "run_times": {"this_property": ["HSE06 single point with band energies (12 atoms, 18 k-points, bands at 8 k-points): 21 s on 16 vCPUs (Intel Xeon).", "r²SCAN+rVV10 single point with independent-particle optics (12 atoms, 48 k-points, 104 bands, k·p interpolation between the k-points): 26 s on 16 vCPUs (Intel Xeon).", "r²SCAN+rVV10 single point with independent-particle optics (12 atoms, 48 k-points, 1 k-point for the optics, 31 empty bands): 17 s on 16 vCPUs (Intel Xeon).", "Together these used 17 vCPU-minutes."]}}